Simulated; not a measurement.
{"formula": "BaAu2AlSn", "space_group": "P4/nmm", "property": "relaxed structure and formation energy", "method": {"name": "r²SCAN", "program": "our DFT code", "known_error": "On alloys and other crystals with few anions or none in our tests, it missed measured formation enthalpies by 0.05 eV per atom and volumes by 1.5% on average. Its competing phases and elements may have used any of our builds. Put on one zero, their energies agreed within 0.13 meV per atom in nine of ten, but about one magnetic run in fifty ended in another state."}, "notes": ["A learned potential took the relaxation's first steps, and DFT finished it. No distortion of lower symmetry was looked for, except any that an order of spins or orbitals brings, so the crystal may be unstable against one.", "The values with spin–orbit coupling rest on a further run, with no atom moved. All the others leave it out. In our tests on six compounds, our DFT code and VASP differed by 0.01 eV per atom on average in the coupling's effect on the formation energy.", "The hull is built from a list of measured and predicted phases of these elements, in the same method. Most of those were relaxed by a learned potential and then loosely by DFT, which in a few left the potential's cell as it was.", "In our tests the cohesive energies of 22 transition metals missed by 0.4 eV per atom on average, and a compound carries its elements' errors in proportion.", "The states at the Fermi level are averaged over about 0.1 eV.", "A label such as Au1 counts that element's sites, in the structure's order.", "The formation energy is relative to bcc Ba, fcc Au, fcc Al and grey Sn.", "Our list of phases has no other structure of this formula, so none was compared.", "r²SCAN puts grey tin, the reference for Sn, about 0.1 eV per atom too far below white tin, the metal (against the real difference in Mehl et al., arXiv:2010.07168). So a metal's formation energy can be about 0.1 eV too high for each Sn atom, as our fit to measured intermetallics also finds, with a wide scatter. That changes its energy above the hull only where elemental Sn is a competing phase."], "structure": {"origin_choice": 2, "cell": {"a": 4.77, "c": 10.757}, "sites": [["Ba", "2c", 0.25, 0.25, 0.2439], ["Au", "2a", 0.75, 0.25, 0], ["Au", "2c", 0.25, 0.25, 0.657], ["Al", "2c", 0.25, 0.25, 0.8955], ["Sn", "2b", 0.75, 0.25, 0.5]], "relaxed_in": "r²SCAN", "before_relaxation": {"source": "a calculated one from the Open Quantum Materials Database", "space_group": "P4/nmm", "origin_choice": 2, "cell": {"a": 4.818, "c": 10.814}, "sites": [["Ba", "2c", 0.25, 0.25, 0.244], ["Au", "2a", 0.75, 0.25, 0], ["Au", "2c", 0.25, 0.25, 0.6578], ["Al", "2c", 0.25, 0.25, 0.8961], ["Sn", "2b", 0.75, 0.25, 0.5]]}}, "values": {"formation_energy_eV_per_atom": -0.652, "energy_above_hull_meV_per_atom": 47, "cohesive_energy_eV_per_atom": 3.8, "band_gap_eV": 0.0, "states_at_fermi_level_per_eV_per_atom": 0.51, "unenhanced_sommerfeld_coefficient_mJ_per_K2_per_mol_of_atoms": 1.21, "density_g_per_cm3": 9.19, "volume_Å3_per_atom": 24.48, "magnetic_order": "none", "formation_energy_with_spin_orbit_eV_per_atom": -0.666, "band_gap_with_spin_orbit_eV": 0.0, "states_at_fermi_level_with_spin_orbit_per_eV_per_atom": 0.49, "dimensions_of_bonding": 3, "is_polar": false, "nearest_neighbours_Å": {"Au–Al": 2.57, "Au–Sn": 2.92, "Ba–Au": 3.54}, "neighbours": {"Ba": "8 Au (4 at 3.54 and 4 at 3.55 Å), 4 Sn at 3.64 Å and 5 Al (4 at 3.69 and 1 at 3.75 Å)", "Au1": "4 Al at 2.64 Å, 4 Au at 3.37 Å and 4 Ba at 3.55 Å", "Au2": "1 Al at 2.57 Å, 4 Sn at 2.92 Å and 4 Ba at 3.54 Å", "Al": "5 Au (1 at 2.57 and 4 at 2.64 Å) and 5 Ba (4 at 3.69 and 1 at 3.75 Å)", "Sn": "4 Au at 2.92 Å, 4 Sn at 3.37 Å and 4 Ba at 3.64 Å [distorted cuboctahedron]"}, "lowest_mixture_of_other_formulas": [{"formula": "BaAu3Al2", "space_group": "Pnma", "share_of_atoms": 0.6, "formation_energy_eV_per_atom": -0.714, "structure_is_by_analogy": true}, {"formula": "BaAuSn2", "space_group": "Cmcm", "share_of_atoms": 0.4, "formation_energy_eV_per_atom": -0.675, "structure_is_by_analogy": true}], "energy_above_that_mixture_meV_per_atom": 47}, "notes_on_the_results": {"notes": ["No lower state came from starting with parallel spins."]}, "run_times": {"relaxation_and_ground_state": ["The learned potential PET-MAD, first guess at the structure, which DFT may not use (10 atoms): 11 s on 4 vCPUs (Intel Xeon).", "Our DFT code, r²SCAN single point, 5 runs (10 atoms): from 13 s (128 k-points, light settings) to 26 s (128 k-points, spin-polarised, light settings) on 4 vCPUs (Intel Xeon), summing to 1.8 min.", "Our DFT code, r²SCAN relaxation (10 atoms, 192 k-points, 5 steps): 9 s on 16 vCPUs (Intel Xeon).", "Our DFT code, r²SCAN single point with band energies (10 atoms, 192 k-points, bands at 93 k-points): 16 s on 16 vCPUs (Intel Xeon).", "Our DFT code, r²SCAN single point with density of states (10 atoms, 72 k-points, 576-point k-mesh for the density of states): 34 s on 4 vCPUs (Intel Xeon).", "Our DFT code, r²SCAN+SOC single point with density of states (10 atoms, 72 k-points, 576-point k-mesh for the density of states): 33 s on 16 vCPUs (Intel Xeon).", "Together these used 26 vCPU-minutes."]}}